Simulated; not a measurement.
{"step": "C2H2* → 2 CH*", "face": "β-Mo₂N(001)", "about": "Part of a network of reactions for the thermal atomic layer deposition of Mo2N on itself. The slab was cut from the crystal at rev-vdW-DF2's lattice (a = 4.244, c = 7.987 Å), and is 10.3 Å thick, with its lowest 67% of atoms held and Mo and N outermost. In rev-vdW-DF2 it had the lowest surface energy of 12 endings with the film's own formula, of 8 low-index faces that aren't polar, each in its smallest cell. In rev-vdW-DF2's tests of this slab with Cl, CO and an adatom, a finer k-mesh than the energies' moved an energy of adsorption by up to 0.03 eV (1.3%), a wider cell (where the site was the same) by 0.01 eV (0.4%), and more held layers by 0.01 eV (0.6%), where the percentages are of those energies' mean size. In rev-vdW-DF2 3.5% of the bulk crystal's phonon modes are imaginary, down to 125i cm⁻¹, so it may distort, though this slab didn't. By that functional's static energies this ending would take up more N wherever the film is stable, so a lone fragment here binds to a face that would probably be partly covered. Vibrations are taken on a rigid slab, so by the reduced mass the stretch of a bond to one of its N, other than H's, can be a quarter or more too low. The film is taken to be this form of the crystal, though it may grow in another, or be amorphous.", "method": "Plane-wave PAW DFT in our DFT code. rev-vdW-DF2 made the structures and vibrations, from starts that learned potentials proposed, and r²SCAN+rVV10, optB88-vdW and RPBE are single points on those structures. optB88-vdW is close kin to rev-vdW-DF2, so their agreement shows little, and RPBE has no dispersion, so it binds large fragments too weakly. A star marks what is adsorbed. Each fragment is alone in its cell on a clean face, where a film that grows is crowded and rough. Energies are electronic, with no zero-point energy unless they say so. The slab is Mo72N36, with its lowest 72 atoms held, in a cell of 1.08 nm² by 27.5 Å, with a dipole correction. Its k-mesh is 2×2 shifted for structures and 3×3 shifted for energies, which are extrapolated from a Gaussian smearing of 0.2 eV. Each energy had a search for lower electronic states. rev-vdW-DF2's also tested for a magnet, and the other methods have spin only where it found one. Wavenumbers are with the slab held still, so by the reduced mass the stretch of a bond to one of its atoms is too low, by up to about half where that atom is much the lighter. Reactants and products are each at their lowest found, and apart, from runs that aren't among those timed here. Free molecules and solids were relaxed in rev-vdW-DF2 too, in cells and meshes of their own, and each method has one cutoff for them and the slab. Atoms count as bonded within 1.22 times the sum of their covalent radii plus 0.1 Å, and hollows of different stacking aren't told apart.", "search": "The learned potential PET-MAD began 18 scans and 40 guesses with the bonds half made, and refined the lowest, which it also tried at 24 other places. Another learned potential climbed from 32 copies of the lowest tops. DFT tried 2 of the lowest paths, and a lower one may exist. Moves between sites and conformers are taken to be faster than the step. One calculator jumped between all these structures, which is the likely cause of any warning on its trajectory's energy.", "known_errors": ["Against 15 barriers of small molecules on Ru, Rh, Ir and NiAl, derived from measurements (three are those of functionals that match molecular beams, one of them RPBE), the mean absolute error was 0.41 eV (46% of the mean size) in rev-vdW-DF2, 0.50 (55%) in r²SCAN+rVV10, 0.35 (39%) in optB88-vdW and 0.16 (18%) in RPBE. On average rev-vdW-DF2 put the 7 from the gas 0.56 eV (77%) too low, the 5 splittings on the surface 0.29 eV (31%) too low and the 3 recombinations 0.28 eV (22%) too high. In rev-vdW-DF2, 29 differences between them of over 0.2 eV (0.87 on average) were 58% off, and 86% had the right sign. So rev-vdW-DF2 missed our pass mark (0.2 eV and 25%, with differences under 50% off and 85% right in sign). RPBE met it. Trends between faces are barely tested. No measured case had a halogen, a precursor or a large ligand, or was on Mo or a silicide.", "A random 162 steps were searched again on PET-MAD alone, about three times as hard and from another seed. In rev-vdW-DF2 its top was over 0.1 eV lower (about 14% of a typical barrier) in 24, and that much higher in 11. Only 10 of the lower ones were converged saddles that lead to the products, and those were at most 0.5 eV lower.", "As a test of the program alone, VASP made r²SCAN+rVV10 single points on the same structures for 1099 steps of smaller fragments without spin. Its barriers differed from our DFT code's by a mean 0.004 eV (0.6% of their mean size), and by at most 0.03."], "outcome": "The top is a saddle that was converged on DFT's forces, with a negative curvature along its mode. DFT relaxations from its two sides gave the structures before and after it. Those could stop at 0.05 eV/Å, so either may be a shelf and no true minimum.", "top_above_the_reactants_eV": {"rev-vdW-DF2": 1.59, "r²SCAN+rVV10": 1.62, "optB88-vdW": 1.56, "RPBE": 1.45, "range": "0.17 eV, 11% of their mean size (0.06 eV without RPBE)"}, "top_above_the_free_molecule_eV": {"rev-vdW-DF2": -1.17, "r²SCAN+rVV10": -1.32, "optB88-vdW": -1.09, "RPBE": -0.46, "range": "0.86 eV, 85% of their mean size (0.23 eV without RPBE)", "signs": "agree"}, "reaction_energy_eV": {"rev-vdW-DF2": -1.09, "r²SCAN+rVV10": -1.1, "optB88-vdW": -1.01, "RPBE": -1.07, "range": "0.09 eV, 8% of their mean size (0.09 eV without RPBE)", "signs": "agree"}, "rates": {"about": "By transition-state theory, at kT/h over the highest in free energy of the top and the two sides, with no tunnelling, diffusion or count of equivalent paths. Where two fragments meet, a constant is per site, and is to be multiplied by both coverages. The adsorbate's atoms vibrate harmonically on a rigid slab, with imaginary modes and those under 50 cm⁻¹ raised to that, which understates the entropy of what is loosely bound.", "°C": [200, 300, 400], "forward": {"rev-vdW-DF2_zero_point_change_to_the_top_eV": -0.04, "rev-vdW-DF2_prefactor_over_the_top_at_300_°C_per_s": "9.6e+12", "log10_rate_constant_per_s": {"rev-vdW-DF2": [-3.5, -0.6, 1.5], "r²SCAN+rVV10": [-3.8, -0.8, 1.3], "optB88-vdW": [-3.3, -0.4, 1.6], "RPBE": [-2.1, 0.6, 2.5], "range": [1.7, 1.4, 1.2], "range_without_RPBE": [0.5, 0.4, 0.3]}}, "backward": {"rev-vdW-DF2_zero_point_change_to_the_top_eV": 0.02, "rev-vdW-DF2_prefactor_over_the_top_at_300_°C_per_s": "1.4e+13", "log10_rate_constant_per_s": {"rev-vdW-DF2": [-15.6, -10.5, -7.0], "r²SCAN+rVV10": [-16.0, -10.9, -7.3], "optB88-vdW": [-14.5, -9.6, -6.2], "RPBE": [-13.9, -9.2, -5.8], "range": [2.1, 1.7, 1.5], "range_without_RPBE": [1.5, 1.3, 1.1]}}, "from_the_gas": {"about": "Of an ideal gas that is trapped at every collision, and then either leaves or takes this step, on 15 sites a nm².", "collisions_per_site_and_s_at_10_Pa": [16000.0, 14000.0, 13000.0], "log10_chance_per_collision": {"rev-vdW-DF2": [0.0, 0.0, 0.0], "r²SCAN+rVV10": [0.0, 0.0, 0.0], "optB88-vdW": [0.0, 0.0, 0.0], "RPBE": [0.0, -0.1, -0.2], "range": [0.0, 0.1, 0.2], "range_without_RPBE": [0.0, 0.0, 0.0]}}}, "in_rev-vdW-DF2": {"apart": {"C2H2*": "C to 2 Mo (×2)", "CH*": "C to 4 Mo"}, "along_the_path": {"before": {"eV_against_the_top_on_the_structures_mesh": -1.55, "parting_C1–C3_Å": 1.39, "bonded": "C to 2 Mo; C to 3 Mo"}, "top": {"eV_against_the_top_on_the_structures_mesh": 0.0, "parting_C1–C3_Å": 1.88, "bonded": "C to 4 Mo; C to 1 Mo"}, "after": {"eV_against_the_top_on_the_structures_mesh": -2.5, "parting_C1–C3_Å": 4.07, "bonded": "C to 4 Mo (×2)"}}, "at_the_top": {"bonds_to_the_slab_Å": {"C1–Mo(s)": [2.18, 2.29, 2.29, 2.42], "C3–Mo(s)": [1.82]}, "own_bonds_Å": {"C1–H2": 1.11, "C1–C3": 1.88, "C3–H4": 1.09}, "bader_charge_e": -1.16, "bader_charges_e": {"C1": -0.82, "H2": 0.04, "C3": -0.46, "H4": 0.08}, "work_function_eV": {"clean": 4.15, "with_it": 3.94}, "d_band_centre_of_the_bonded_atoms_when_clean_eV": -0.3, "largest_move_of_a_slab_atom_Å": 0.43, "wavenumbers_cm-1": "372i 171 259 311 489 587 624 754 874 907 2866 3092", "structure_Å": "C1 0.00 0.00 0.94; H2 0.34 0.33 1.95; C3 -1.16 -1.15 1.86; H4 -1.05 -1.02 2.94; Mo(s) -1.42 -1.40 0.08; Mo(s) 1.48 1.47 -0.28; Mo(s) -1.31 1.45 -0.25; Mo(s) 1.44 -1.33 -0.25"}}, "notes": ["No barrier was sought between the gas and its adsorbed state."], "run_times": ["a search for a fragment's poses with the learned potential PET-MAD (112 atoms): 255 s on 16 vCPUs (AMD EPYC).", "a search for a step's saddles with the learned potential PET-MAD (112 atoms): 550 s on 16 vCPUs (AMD EPYC).", "rev-vdW-DF2 search for a saddle and its ends in our DFT code, with the learned potential PET-MAD choosing the steps (112 atoms): 1,235 s on 16 vCPUs (AMD EPYC).", "rev-vdW-DF2 relaxation of a slab in our DFT code (108 atoms): 56 s on 16 vCPUs (AMD EPYC).", "rev-vdW-DF2 single point on a slab in our DFT code, with a search for lower electronic states, 3 runs (108 to 112 atoms): 31 to 1,487 s each on 16 vCPUs (AMD EPYC, Intel Xeon).", "r²SCAN+rVV10 single point on a slab in our DFT code, with a search for lower electronic states, 2 runs (108 to 112 atoms): 195 to 227 s each on 16 vCPUs (AMD EPYC).", "optB88-vdW single point on a slab in our DFT code, with a search for lower electronic states, 2 runs (108 to 112 atoms): 95 to 101 s each on 16 vCPUs (AMD EPYC, Intel Xeon).", "RPBE single point on a slab in our DFT code, with a search for lower electronic states, 2 runs (108 to 112 atoms): 69 to 122 s each on 16 vCPUs (AMD EPYC, Intel Xeon).", "searches for saddles and their ends with a learned potential, and not DFT (112 atoms): 21 s on one shared H100.", "rev-vdW-DF2 force constants of an adsorbate by finite differences in our DFT code (112 atoms): 797 s on 16 vCPUs (Intel Xeon)."]}